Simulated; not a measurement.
{"formula": "LaBiO2Te", "space_group": "I4mm", "property": "refractive index and optical absorption", "method": {"name": "r²SCAN with spin–orbit coupling, by independent particles, with the shift that would give HSE06's gap without the coupling, and without excitons, local fields or phonons", "program": "dft", "known_error": "In our tests it missed 15 measured gaps of compounds of Tl, Pb or Bi by 0.4 eV on average, mostly too low, and eight refractive indices were 4% too high."}, "notes": ["Each transition is smeared by 0.1 eV, which limits how well an onset is placed.", "r²SCAN misplaces the f levels of La, so the transitions from or to them are unreliable.", "The remaining notes are on the crystal's structure and ground state.", "Without spin–orbit coupling, the gap in r²SCAN of a compound of Pb, Bi or Po can be far wider than the real one, as it is in PbTe and Bi₂Te₃.", "With spin–orbit coupling a gap in r²SCAN is usually too narrow, so it needn't be nearer the real one than the gap without."], "values": {"refractive_index_at_long_wavelengths": 3.15, "electronic_permittivity": 9.9, "refractive_index_at_589_nm": 3.42, "refractive_index_at_589_nm_by_polarisation": {"across c": 3.4, "along c": 3.47}, "birefringence_at_long_wavelengths": 0.358, "birefringence_at_589_nm": 0.073, "abbe_number": null, "onset_of_direct_absorption_at_1_per_μm_eV": 1.23, "onset_above_band_gap_eV": 0.24, "onset_of_direct_absorption_at_10_per_μm_eV": 1.63, "direct_absorption_at_589_nm_per_μm": 14, "efficiency_of_an_ideal_solar_cell_0.5_μm_thick_by_direct_absorption_percent": 24.5}, "structure": {"cell": {"a": 4.068, "c": 12.886}, "sites": [["La", "2a", 0, 0, 0], ["Bi", "2a", 0, 0, 0.3128], ["O", "4b", 0, 0.5, 0.4005], ["Te", "2a", 0, 0, 0.6516]], "relaxed_in": "r²SCAN", "starting_structure": "a calculated one from the Open Quantum Materials Database"}, "ground_state": {"method": "r²SCAN", "program": "dft", "energy_above_hull_meV_per_atom": 51, "magnetic_order": "none"}, "notes_on_the_results": {"notes": ["Every transition is moved up by 0.29 eV, which without the coupling would make the least direct gap 1.79 eV, as in HSE06. The coupling narrows r²SCAN's least direct gap by 0.59 eV, to 0.91 eV, which the shift makes 1.20 eV. It narrows r²SCAN's band gap by 0.40 eV, and the same change turns the 1.39 eV in HSE06 into 0.99 eV.", "Some polarisation reaches 1 per μm at 1.20 eV, and at 1.62 eV all of them do, a spread of 0.42 eV. By axis, it is first reached at 1.20 eV across c and 1.62 eV along c.", "Up to 8 eV, the mean ε₂, smoothed by 0.1 eV, has a peak of 12 at 4.6 eV.", "Light of 589 nm lies above the direct gap, so the index there is the real part of a complex one, which we haven't tested and which can change fast with the wavelength. The mean index doesn't rise from 656 nm to 486, where it is 3.44 and 3.38, so it has no Abbe number.", "Sunlight (AM1.5G) offers 49.0 mA/cm² above the band gap of 0.99 eV, of which a film 500 nm thick on a mirror, with no reflection at its front, absorbs 38.5 by direct transitions. With only the radiative loss of a perfect absorber with that gap, a film's efficiency would be 24.5%.", "Without the coupling, by the same functional and shift, absorption would reach 1 per μm at 1.79 eV, which is 0.40 eV above its band gap of 1.39 eV; the spread between polarisations would be 0.52 eV; at 589 nm the absorption would be 7.8 per μm and the index 3.56; a film's efficiency would be 19.5%."]}, "run_times": {"this_property": ["r²SCAN single point, 2 runs (5 atoms): 6 s (100 k-points) and 9 s (400 k-points) on 4 vCPUs (AMD EPYC).", "HSE06 single point with band energies (5 atoms, 147 k-points, bands at 3 k-points): 13 s on 16 vCPUs (AMD EPYC).", "r²SCAN+SOC single point with band energies (5 atoms, 100 k-points, with a search for the band edges over many further k-points): 7 s on 16 vCPUs (AMD EPYC).", "r²SCAN+SOC single point with independent-particle optics (5 atoms, 243 k-points, 30,375-point k-mesh for the optics, 120 bands): 7.9 min on 16 vCPUs (AMD EPYC).", "r²SCAN single point with independent-particle optics (5 atoms, 243 k-points, 30,375-point k-mesh for the optics, 60 bands): 78 s on 16 vCPUs (AMD EPYC).", "r²SCAN single point with independent-particle optics (5 atoms, 147 k-points, 60 bands, k·p interpolation between the k-points): 23 s on 4 vCPUs (AMD EPYC).", "Together these used 2.6 vCPU-hours."]}}